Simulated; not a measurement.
{"series": "Core levels after adsorption of HfCl4 on fluorinated crystalline oxides", "what_changes": "the oxide", "about": "These values are gathered from the members' own records, and the series may have further members that aren't given here. A pair of members is compared in the methods that have both. The methods disagree on it if two put it in opposite orders, each by more than any stated margin, and it's otherwise too close to tell if one is within that margin. Signs are counted likewise. A percentage is null where the mean size is within the margin. Agreement between methods doesn't show that they're right.", "quantities": [{"quantity": "Hf 4f7/2 binding energy from the clean face's vacuum level, in eV", "methods_and_checks": ["Plane-wave PAW DFT in VASP 6.6.1, as the difference of total energies with and without a core hole, corrected on a surface for the hole's periodic images. Each functional takes the same structure, which r²SCAN+rVV10 in our DFT code relaxed, mostly from a learned potential's proposal. Each element's binding energies are tied to one measured line, so the functionals' agreement on their size shows little, and it's their changes between members that test them. The runs have a frozen core, and on our test molecules r²SCAN's 2p shifts of Al, Si, P and S were on average 6 to 7% larger than all-electron PySCF's, by up to 0.6 eV, and some metals' were off by as large a share or more. A small shift whose initial- and final-state parts nearly cancel can be off by a larger one. A member with unlike atoms of an element gives the sort that its note names. Unless the quantity names an element, that atom can be of another element from one member to the next, as the one that binds comes first. Outside metals each face has its own zero, its vacuum level, so a change of binding energy between faces includes that of their potentials, and spectra wouldn't show it as it stands. Members can differ in their site and coverage, and their own records have the known errors."], "members": [{"member": "α-cristobalite SiO₂(101) with 4.9 F per nm²", "note": "4f7/2 of Hf in HfCl4, bonded to 4 Cl, and to F of the surface; its sort is unchecked against measurements", "r²SCAN": 23.68, "HSE06": 23.68, "PBEsol": 23.24}, {"member": "fluorinated anatase TiO₂(101), with 5.2 terminal F and 5.2 bridging F per nm²", "note": "4f7/2 of Hf in HfCl4, bonded to 4 Cl, and to F of the surface; its sort is unchecked against measurements", "r²SCAN": 22.9, "HSE06": 22.95, "PBEsol": 22.45}, {"member": "fluorinated wurtzite ZnO(10-10), with 11.9 F per nm²", "note": "4f7/2 of Hf in HfCl4, bonded to 4 Cl, and to O and F of the surface; its sort is unchecked against measurements", "r²SCAN": 24.06, "HSE06": 24.22, "PBEsol": 23.48}, {"member": "fluorinated monoclinic HfO₂(-111), with 18.3 F per nm²", "note": "4f7/2 of Hf in HfCl4, bonded to 4 Cl, and to 2 F of the surface; its own record has a doubt; its sort is unchecked against measurements", "r²SCAN": 23.66, "HSE06": 23.72, "PBEsol": 23.2}], "agreement": {"margin": 0.1, "all methods": {"on_each_member's_sign": {"agree": 4, "disagree": 0}, "on_each_pair's_order": {"agree": 5, "disagree": 0, "too_close_to_tell": 1}}, "HSE06 against r²SCAN": {"on_each_member's_sign": {"agree": 4, "disagree": 0}, "on_each_pair's_order": {"agree": 5, "disagree": 0, "too_close_to_tell": 1}, "mean_difference": 0.0675, "mean_absolute_difference_as_percent_of_the_mean_size": 0.3, "mean_absolute_difference_in_changes_between_members_as_percent_of_their_mean_size": 14.0}, "PBEsol against r²SCAN": {"on_each_member's_sign": {"agree": 4, "disagree": 0}, "on_each_pair's_order": {"agree": 5, "disagree": 0, "too_close_to_tell": 1}, "mean_difference": -0.482, "mean_absolute_difference_as_percent_of_the_mean_size": 2.0, "mean_absolute_difference_in_changes_between_members_as_percent_of_their_mean_size": 12.3}}}, {"quantity": "shift from free HfCl4's Hf bonded to 4 Cl, in eV", "methods_and_checks": ["Plane-wave PAW DFT in VASP 6.6.1, as the difference of total energies with and without a core hole, corrected on a surface for the hole's periodic images. Each functional takes the same structure, which r²SCAN+rVV10 in our DFT code relaxed, mostly from a learned potential's proposal. Each element's binding energies are tied to one measured line, so the functionals' agreement on their size shows little, and it's their changes between members that test them. The runs have a frozen core, and on our test molecules r²SCAN's 2p shifts of Al, Si, P and S were on average 6 to 7% larger than all-electron PySCF's, by up to 0.6 eV, and some metals' were off by as large a share or more. A small shift whose initial- and final-state parts nearly cancel can be off by a larger one. A member with unlike atoms of an element gives the sort that its note names. Unless the quantity names an element, that atom can be of another element from one member to the next, as the one that binds comes first. Outside metals each face has its own zero, its vacuum level, so a change of binding energy between faces includes that of their potentials, and spectra wouldn't show it as it stands. Members can differ in their site and coverage, and their own records have the known errors."], "members": [{"member": "α-cristobalite SiO₂(101) with 4.9 F per nm²", "note": "4f7/2 of Hf in HfCl4, bonded to 4 Cl, and to F of the surface; counted from free HfCl4's Hf bonded to 4 Cl; its sort is unchecked against measurements", "r²SCAN": -0.59, "HSE06": -0.58, "PBEsol": -0.64}, {"member": "fluorinated anatase TiO₂(101), with 5.2 terminal F and 5.2 bridging F per nm²", "note": "4f7/2 of Hf in HfCl4, bonded to 4 Cl, and to F of the surface; counted from free HfCl4's Hf bonded to 4 Cl; its sort is unchecked against measurements", "r²SCAN": -1.37, "HSE06": -1.32, "PBEsol": -1.44}, {"member": "fluorinated wurtzite ZnO(10-10), with 11.9 F per nm²", "note": "4f7/2 of Hf in HfCl4, bonded to 4 Cl, and to O and F of the surface; counted from free HfCl4's Hf bonded to 4 Cl; its sort is unchecked against measurements", "r²SCAN": -0.21, "HSE06": -0.05, "PBEsol": -0.41}, {"member": "fluorinated monoclinic HfO₂(-111), with 18.3 F per nm²", "note": "4f7/2 of Hf in HfCl4, bonded to 4 Cl, and to 2 F of the surface; counted from free HfCl4's Hf bonded to 4 Cl; its own record has a doubt; its sort is unchecked against measurements", "r²SCAN": -0.61, "HSE06": -0.55, "PBEsol": -0.69}], "agreement": {"margin": 0.1, "all methods": {"on_each_member's_sign": {"agree": 3, "disagree": 0, "too_close_to_tell": 1}, "on_each_pair's_order": {"agree": 5, "disagree": 0, "too_close_to_tell": 1}}, "HSE06 against r²SCAN": {"on_each_member's_sign": {"agree": 3, "disagree": 0, "too_close_to_tell": 1}, "on_each_pair's_order": {"agree": 5, "disagree": 0, "too_close_to_tell": 1}, "mean_difference": 0.07, "mean_absolute_difference_as_percent_of_the_mean_size": 10.1, "mean_absolute_difference_in_changes_between_members_as_percent_of_their_mean_size": 13.1}, "PBEsol against r²SCAN": {"on_each_member's_sign": {"agree": 4, "disagree": 0}, "on_each_pair's_order": {"agree": 5, "disagree": 0, "too_close_to_tell": 1}, "mean_difference": -0.1, "mean_absolute_difference_as_percent_of_the_mean_size": 14.4, "mean_absolute_difference_in_changes_between_members_as_percent_of_their_mean_size": 13.1}}}, {"quantity": "Cl 2p3/2 binding energy from the clean face's vacuum level, in eV", "methods_and_checks": ["Plane-wave PAW DFT in VASP 6.6.1, as the difference of total energies with and without a core hole, corrected on a surface for the hole's periodic images. Each functional takes the same structure, which r²SCAN+rVV10 in our DFT code relaxed, mostly from a learned potential's proposal. Each element's binding energies are tied to one measured line, so the functionals' agreement on their size shows little, and it's their changes between members that test them. The runs have a frozen core, and on our test molecules r²SCAN's 2p shifts of Al, Si, P and S were on average 6 to 7% larger than all-electron PySCF's, by up to 0.6 eV, and some metals' were off by as large a share or more. A small shift whose initial- and final-state parts nearly cancel can be off by a larger one. A member with unlike atoms of an element gives the sort that its note names. Unless the quantity names an element, that atom can be of another element from one member to the next, as the one that binds comes first. Outside metals each face has its own zero, its vacuum level, so a change of binding energy between faces includes that of their potentials, and spectra wouldn't show it as it stands. Members can differ in their site and coverage, and their own records have the known errors."], "members": [{"member": "α-cristobalite SiO₂(101) with 4.9 F per nm²", "note": "2p3/2 of Cl in HfCl4, bonded to Hf; its sort is unchecked against measurements", "r²SCAN": 205.32, "HSE06": 205.34, "PBEsol": 205.31}, {"member": "fluorinated anatase TiO₂(101), with 5.2 terminal F and 5.2 bridging F per nm²", "note": "2p3/2 of Cl in HfCl4, bonded to Hf; its sort is unchecked against measurements", "r²SCAN": 204.45, "HSE06": 204.51, "PBEsol": 204.41}, {"member": "fluorinated wurtzite ZnO(10-10), with 11.9 F per nm²", "note": "2p3/2 of Cl in HfCl4, bonded to Hf, and to Zn of the surface; its sort is unchecked against measurements", "r²SCAN": 205.84, "HSE06": 205.96, "PBEsol": 205.69}, {"member": "fluorinated monoclinic HfO₂(-111), with 18.3 F per nm²", "note": "2p3/2 of Cl in HfCl4, bonded to Hf, and to Hf of the surface; its own record has a doubt; its sort is unchecked against measurements", "r²SCAN": 205.45, "HSE06": 205.52, "PBEsol": 205.38}], "agreement": {"margin": 0.1, "all methods": {"on_each_member's_sign": {"agree": 4, "disagree": 0}, "on_each_pair's_order": {"agree": 5, "disagree": 0, "too_close_to_tell": 1}}, "HSE06 against r²SCAN": {"on_each_member's_sign": {"agree": 4, "disagree": 0}, "on_each_pair's_order": {"agree": 6, "disagree": 0}, "mean_difference": 0.0675, "mean_absolute_difference_as_percent_of_the_mean_size": 0.0, "mean_absolute_difference_in_changes_between_members_as_percent_of_their_mean_size": 7.2}, "PBEsol against r²SCAN": {"on_each_member's_sign": {"agree": 4, "disagree": 0}, "on_each_pair's_order": {"agree": 5, "disagree": 0, "too_close_to_tell": 1}, "mean_difference": -0.0675, "mean_absolute_difference_as_percent_of_the_mean_size": 0.0, "mean_absolute_difference_in_changes_between_members_as_percent_of_their_mean_size": 10.5}}}, {"quantity": "shift from free HfCl4's Cl bonded to Hf, in eV", "methods_and_checks": ["Plane-wave PAW DFT in VASP 6.6.1, as the difference of total energies with and without a core hole, corrected on a surface for the hole's periodic images. Each functional takes the same structure, which r²SCAN+rVV10 in our DFT code relaxed, mostly from a learned potential's proposal. Each element's binding energies are tied to one measured line, so the functionals' agreement on their size shows little, and it's their changes between members that test them. The runs have a frozen core, and on our test molecules r²SCAN's 2p shifts of Al, Si, P and S were on average 6 to 7% larger than all-electron PySCF's, by up to 0.6 eV, and some metals' were off by as large a share or more. A small shift whose initial- and final-state parts nearly cancel can be off by a larger one. A member with unlike atoms of an element gives the sort that its note names. Unless the quantity names an element, that atom can be of another element from one member to the next, as the one that binds comes first. Outside metals each face has its own zero, its vacuum level, so a change of binding energy between faces includes that of their potentials, and spectra wouldn't show it as it stands. Members can differ in their site and coverage, and their own records have the known errors."], "members": [{"member": "α-cristobalite SiO₂(101) with 4.9 F per nm²", "note": "2p3/2 of Cl in HfCl4, bonded to Hf; counted from free HfCl4's Cl bonded to Hf; its sort is unchecked against measurements", "r²SCAN": -0.81, "HSE06": -0.81, "PBEsol": -0.82}, {"member": "fluorinated anatase TiO₂(101), with 5.2 terminal F and 5.2 bridging F per nm²", "note": "2p3/2 of Cl in HfCl4, bonded to Hf; counted from free HfCl4's Cl bonded to Hf; its sort is unchecked against measurements", "r²SCAN": -1.68, "HSE06": -1.64, "PBEsol": -1.73}, {"member": "fluorinated wurtzite ZnO(10-10), with 11.9 F per nm²", "note": "2p3/2 of Cl in HfCl4, bonded to Hf, and to Zn of the surface; counted from free HfCl4's Cl bonded to Hf; its sort is unchecked against measurements", "r²SCAN": -0.29, "HSE06": -0.18, "PBEsol": -0.45}, {"member": "fluorinated monoclinic HfO₂(-111), with 18.3 F per nm²", "note": "2p3/2 of Cl in HfCl4, bonded to Hf, and to Hf of the surface; counted from free HfCl4's Cl bonded to Hf; its own record has a doubt; its sort is unchecked against measurements", "r²SCAN": -0.68, "HSE06": -0.63, "PBEsol": -0.76}], "agreement": {"margin": 0.1, "all methods": {"on_each_member's_sign": {"agree": 4, "disagree": 0}, "on_each_pair's_order": {"agree": 5, "disagree": 0, "too_close_to_tell": 1}}, "HSE06 against r²SCAN": {"on_each_member's_sign": {"agree": 4, "disagree": 0}, "on_each_pair's_order": {"agree": 6, "disagree": 0}, "mean_difference": 0.05, "mean_absolute_difference_as_percent_of_the_mean_size": 5.8, "mean_absolute_difference_in_changes_between_members_as_percent_of_their_mean_size": 7.9}, "PBEsol against r²SCAN": {"on_each_member's_sign": {"agree": 4, "disagree": 0}, "on_each_pair's_order": {"agree": 5, "disagree": 0, "too_close_to_tell": 1}, "mean_difference": -0.075, "mean_absolute_difference_as_percent_of_the_mean_size": 8.7, "mean_absolute_difference_in_changes_between_members_as_percent_of_their_mean_size": 11.2}}}, {"quantity": "shift from the substrate's own line, of a surface atom that the species has changed, in eV", "methods_and_checks": ["Plane-wave PAW DFT in VASP 6.6.1, as the difference of total energies with and without a core hole, corrected on a surface for the hole's periodic images. Each functional takes the same structure, which r²SCAN+rVV10 in our DFT code relaxed, mostly from a learned potential's proposal. Each element's binding energies are tied to one measured line, so the functionals' agreement on their size shows little, and it's their changes between members that test them. The runs have a frozen core, and on our test molecules r²SCAN's 2p shifts of Al, Si, P and S were on average 6 to 7% larger than all-electron PySCF's, by up to 0.6 eV, and some metals' were off by as large a share or more. A small shift whose initial- and final-state parts nearly cancel can be off by a larger one. A member with unlike atoms of an element gives the sort that its note names. Unless the quantity names an element, that atom can be of another element from one member to the next, as the one that binds comes first. Outside metals each face has its own zero, its vacuum level, so a change of binding energy between faces includes that of their potentials, and spectra wouldn't show it as it stands. Members can differ in their site and coverage, and their own records have the known errors."], "members": [{"member": "fluorinated wurtzite ZnO(10-10), with 11.9 F per nm²", "note": "1s of surface O bonded to 2 Zn, and to Hf of the species; its sort is unchecked against measurements", "r²SCAN": 0.26, "HSE06": 0.28, "PBEsol": 0.21}, {"member": "fluorinated monoclinic HfO₂(-111), with 18.3 F per nm²", "note": "4f7/2 of surface Hf bonded to 3 O and 4 F, and to Cl of the species; its own record has a doubt; its sort is unchecked against measurements. Its energy was slow to settle, probably as electrons drifted into a level that the hole pulls down, so every functional's value may include some or all of that transfer.", "HSE06": 1.01, "PBEsol": 0.9}]}]}